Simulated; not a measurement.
{"material": "amorphous Si₀.₉Ti₀.₁O₁.₇₁N₀.₁₉ on Si₃Ge", "family": "amorphous insulators on silicon, germanium and other cubic channels", "design": {"channel": "Si3Ge", "host": "Si", "guest": "Ti", "share": 0.1, "nitrogen": 0.1}, "what": "one cell of amorphous Si₀.₉Ti₀.₁O₁.₇₁N₀.₁₉", "formula": "Ti4N8O68Si36", "method": "Quenched from the melt with the learned potential PET-MAD, which also gave the vibrations, and relaxed with its cell in r²SCAN (our DFT code). The gap with vibrations is from one snapshot, so its difference from the gap at rest is noisy. A gap is at Γ. It passes over one filled level for every 20 anions, and up to as many empty ones that are spread over fewer than ten atoms. The optical permittivity is from r²SCAN in VASP.", "check_against_measurements": {"summary": "This method failed its check, against internal photoemission from one group on 12 channels and photoemission from seven groups on silicon. Between channels, a change in the insulator's conduction edge over the channel's valence edge was 0.68 eV off (root mean square), where 0.5 was allowed and predicting no change gives 0.70. A change of insulator was 0.69 eV off for electrons, against 0.64, and 0.87 for holes, against 0.92. Without silica, both were about twice as far off as predicting no change. Against internal photoemission, the conduction edges of insulators other than silica lay 0.5 eV too low on silicon, on average, and 0.5 eV too high on germanium. Barriers for holes were 0.7 eV too high on average, and Al₂O₃'s and HfO₂'s on silicon 0.9 to 2.3 eV too high. Nine of the alloy channels weren't compared, SiGe among them. The channel's gap, which the barrier for electrons subtracts, is unchecked, as are the density, the permittivity and the bonds.", "properties": {}}, "caveats": ["By our own rule, a cell is partly crystallised if its cations' strongest Bragg peak is over half a perfect crystal's. Glassy ones have 0.15 to 0.4 of it, and some lie between.", "The hybrid's gaps of these glasses can miss those of real films by about 2 eV either way. Silica's is 9.9 eV against a measured 8.9 (Afanas'ev and Stesmans, 2000)."], "quench_ps": 13.8, "partly_crystallised": false, "density_g_cm3": 2.257, "optical_permittivity_zz": 2.312, "gap_ev": {"r2scan": 3.359, "hse06": 4.502, "dielectric_dependent_pbe0": 7.026, "dielectric_dependent_pbe0_with_vibrations": 7.306}, "cations": {"Si": {"anions_around": 4.0, "median_bond_angstrom": 1.625}, "Ti": {"anions_around": 4.5, "median_bond_angstrom": 1.906}}, "largest_force_left_ev_angstrom": 0.025, "structure_from_learned_potential": {"lattice_angstrom": [[12.065, 0.0, 0.0], [0.0, 12.065, 0.0], [0.0, 0.0, 12.065]], "sites_fractional": [["N", 0.4343, 0.6346, 0.2898], ["O", 0.0558, 0.9054, 0.8735], ["O", 0.0962, 0.3411, 0.3425], ["O", 0.4627, 0.2471, 0.5852], ["Si", 0.5192, 0.9539, 0.7692], ["Si", 0.9303, 0.6649, 0.2763], ["Si", 0.9711, 0.2963, 0.3538], ["Si", 0.0363, 0.0694, 0.3723], ["O", 0.638, 0.1943, 0.4769], ["O", 0.2522, 0.6807, 0.4041], ["O", 0.377, 0.3326, 0.9527], ["Si", 0.2374, 0.1012, 0.0737], ["O", 0.6692, 0.7847, 0.357], ["O", 0.0305, 0.1201, 0.8489], ["Si", 0.9734, 0.999, 0.8243], ["Si", 0.1301, 0.8981, 0.9845], ["Si", 0.5483, 0.5283, 0.5409], ["O", 0.9784, 0.1689, 0.3048], ["O", 0.0898, 0.1748, 0.6158], ["Si", 0.5082, 0.382, 0.9893], ["O", 0.9632, 0.8234, 0.5187], ["Si", 0.7575, 0.0573, 0.1927], ["O", 0.4611, 0.9935, 0.8871], ["Si", 0.8232, 0.565, 0.0511], ["O", 0.206, 0.0289, 0.1831], ["O", 0.6571, 0.2939, 0.6728], ["Si", 0.3202, 0.9641, 0.2191], ["O", 0.7468, 0.1526, 0.0989], ["O", 0.904, 0.5826, 0.1629], ["O", 0.9602, 0.0569, 0.4939], ["O", 0.1729, 0.7731, 0.0039], ["O", 0.7796, 0.6767, 0.993], ["O", 0.5787, 0.7193, 0.8983], ["Si", 0.0054, 0.9247, 0.5797], ["O", 0.5888, 0.4067, 0.4993], ["O", 0.3644, 0.7224, 0.1097], ["N", 0.2493, 0.4935, 0.3445], ["O", 0.653, 0.9397, 0.7807], ["O", 0.1436, 0.1835, 0.0287], ["Si", 0.3718, 0.9352, 0.9712], ["Si", 0.9742, 0.9126, 0.1977], ["Si", 0.72, 0.9717, 0.8928], ["O", 0.5211, 0.1918, 0.2872], ["Ti", 0.5447, 0.5732, 0.1853], ["N", 0.8225, 0.6212, 0.353], ["O", 0.4222, 0.5491, 0.4985], ["O", 0.8739, 0.3717, 0.3009], ["N", 0.4711, 0.4574, 0.1014], ["Si", 0.6994, 0.2028, 0.9847], ["O", 0.1944, 0.2803, 0.8401], ["Si", 0.4094, 0.1486, 0.6574], ["Si", 0.6623, 0.7455, 0.0003], ["Ti", 0.3082, 0.4405, 0.0645], ["O", 0.6346, 0.6252, 0.5054], ["O", 0.2534, 0.5689, 0.002], ["O", 0.1567, 0.1017, 0.423], ["O", 0.6038, 0.6997, 0.1127], ["O", 0.9418, 0.2779, 0.4858], ["Si", 0.3947, 0.7587, 0.2362], ["Si", 0.4589, 0.7436, 0.8421], ["O", 0.6645, 0.0919, 0.9181], ["Si", 0.8924, 0.3736, 0.8987], ["O", 0.9546, 0.9723, 0.6953], ["Si", 0.1701, 0.6125, 0.3171], ["O", 0.9352, 0.7873, 0.2242], ["O", 0.5877, 0.9961, 0.3895], ["O", 0.3727, 0.0512, 0.3055], ["O", 0.3471, 0.1711, 0.1243], ["Si", 0.6085, 0.8927, 0.3036], ["O", 0.0087, 0.3208, 0.9354], ["N", 0.6385, 0.54, 0.3051], ["O", 0.8746, 0.9983, 0.1788], ["Si", 0.4608, 0.5053, 0.7791], ["Si", 0.5876, 0.2868, 0.558], ["O", 0.3138, 0.2716, 0.3189], ["O", 0.0459, 0.921, 0.0864], ["Si", 0.1758, 0.0862, 0.5569], ["O", 0.4932, 0.8463, 0.2589], ["N", 0.2411, 0.9934, 0.9724], ["O", 0.3574, 0.4188, 0.7594], ["O", 0.3989, 0.9512, 0.1039], ["Si", 0.2185, 0.367, 0.2891], ["Si", 0.2405, 0.6807, 0.0728], ["Ti", 0.7837, 0.4917, 0.2622], ["Si", 0.9627, 0.1773, 0.5708], ["Si", 0.35, 0.5831, 0.3919], ["Si", 0.3883, 0.1772, 0.2581], ["O", 0.3744, 0.8086, 0.9242], ["O", 0.6712, 0.9527, 0.1996], ["O", 0.5378, 0.4539, 0.8785], ["O", 0.4741, 0.8301, 0.7393], ["Si", 0.6147, 0.1272, 0.3643], ["O", 0.5407, 0.5207, 0.6742], ["O", 0.2991, 0.1102, 0.5945], ["Si", 0.0937, 0.2219, 0.91], ["O", 0.8851, 0.4907, 0.9611], ["N", 0.7885, 0.2762, 0.9043], ["O", 0.7268, 0.4928, 0.1122], ["O", 0.0391, 0.6196, 0.3397], ["O", 0.2915, 0.8435, 0.2671], ["Si", 0.3242, 0.3076, 0.8275], ["O", 0.8697, 0.1779, 0.6652], ["O", 0.7353, 0.1279, 0.3046], ["O", 0.4901, 0.0434, 0.6744], ["O", 0.8826, 0.3934, 0.763], ["Ti", 0.7882, 0.2785, 0.7424], ["O", 0.3833, 0.1994, 0.7787], ["O", 0.0372, 0.9546, 0.3085], ["Si", 0.6884, 0.6529, 0.3836], ["O", 0.6967, 0.876, 0.9856], ["O", 0.1767, 0.6538, 0.1887], ["O", 0.4083, 0.6254, 0.8072], ["O", 0.1371, 0.9613, 0.5863], ["O", 0.5898, 0.2787, 0.0067], ["O", 0.8518, 0.9903, 0.8812], ["N", 0.2123, 0.3829, 0.1517]]}, "structure_after_r2scan": {"lattice_angstrom": [[12.081, -0.042, -0.078], [-0.042, 11.914, 0.056], [-0.078, 0.056, 12.281]], "sites_fractional": [["N", 0.4331, 0.6321, 0.2901], ["O", 0.0536, 0.9042, 0.8789], ["O", 0.0953, 0.3413, 0.3302], ["O", 0.4641, 0.2417, 0.5845], ["Si", 0.5184, 0.951, 0.775], ["Si", 0.9299, 0.6645, 0.275], ["Si", 0.9724, 0.2968, 0.3539], ["Si", 0.0345, 0.0673, 0.3768], ["O", 0.6388, 0.1971, 0.4731], ["O", 0.2532, 0.6823, 0.4014], ["O", 0.3809, 0.3288, 0.9471], ["Si", 0.2391, 0.1052, 0.073], ["O", 0.6693, 0.7856, 0.355], ["O", 0.0304, 0.1209, 0.8499], ["Si", 0.973, 0.998, 0.8259], ["Si", 0.1277, 0.9018, 0.9894], ["Si", 0.5474, 0.5314, 0.5418], ["O", 0.9751, 0.1669, 0.31], ["O", 0.0959, 0.1722, 0.6165], ["Si", 0.5105, 0.3825, 0.9848], ["O", 0.9502, 0.8244, 0.5231], ["Si", 0.7566, 0.0608, 0.1922], ["O", 0.4602, 0.9919, 0.8894], ["Si", 0.8237, 0.5622, 0.0543], ["O", 0.2081, 0.0317, 0.1808], ["O", 0.6599, 0.2901, 0.6693], ["Si", 0.3217, 0.9645, 0.2152], ["O", 0.7493, 0.1547, 0.0966], ["O", 0.9037, 0.5819, 0.1644], ["O", 0.9606, 0.0572, 0.4976], ["O", 0.17, 0.7763, 0.0131], ["O", 0.7753, 0.6739, 0.9977], ["O", 0.5732, 0.7187, 0.907], ["Si", 0.9991, 0.9244, 0.5831], ["O", 0.5847, 0.4078, 0.5026], ["O", 0.3636, 0.7187, 0.1121], ["N", 0.2479, 0.4921, 0.348], ["O", 0.6515, 0.9351, 0.787], ["O", 0.1453, 0.1881, 0.0267], ["Si", 0.3694, 0.935, 0.9718], ["Si", 0.9741, 0.9158, 0.1979], ["Si", 0.7203, 0.97, 0.8956], ["O", 0.5218, 0.1973, 0.2857], ["Ti", 0.5399, 0.5725, 0.1856], ["N", 0.8208, 0.6214, 0.3475], ["O", 0.4217, 0.5536, 0.4991], ["O", 0.872, 0.3702, 0.3042], ["N", 0.4713, 0.4591, 0.0929], ["Si", 0.702, 0.2036, 0.9825], ["O", 0.1964, 0.281, 0.8391], ["Si", 0.4097, 0.1433, 0.6569], ["Si", 0.66, 0.7445, 0.0055], ["Ti", 0.3084, 0.4393, 0.0553], ["O", 0.6362, 0.6251, 0.5013], ["O", 0.2486, 0.5708, 0.0024], ["O", 0.156, 0.0983, 0.4263], ["O", 0.6027, 0.6991, 0.1169], ["O", 0.9536, 0.2819, 0.4856], ["Si", 0.3942, 0.7575, 0.2361], ["Si", 0.4541, 0.7415, 0.8485], ["O", 0.6658, 0.0914, 0.9184], ["Si", 0.8935, 0.377, 0.8979], ["O", 0.9558, 0.9724, 0.6987], ["Si", 0.1695, 0.612, 0.3179], ["O", 0.9365, 0.7877, 0.2213], ["O", 0.5894, 0.9983, 0.3865], ["O", 0.3759, 0.0508, 0.3009], ["O", 0.3498, 0.1747, 0.1235], ["Si", 0.6081, 0.8946, 0.3022], ["O", 0.0124, 0.3259, 0.9286], ["N", 0.6372, 0.5391, 0.3023], ["O", 0.8729, 0.0001, 0.1816], ["Si", 0.4628, 0.5051, 0.7765], ["Si", 0.5877, 0.2846, 0.5569], ["O", 0.3134, 0.2696, 0.3177], ["O", 0.0435, 0.9287, 0.0878], ["Si", 0.1767, 0.08, 0.5576], ["O", 0.4922, 0.847, 0.2588], ["N", 0.24, 0.9965, 0.9739], ["O", 0.361, 0.4158, 0.7547], ["O", 0.3984, 0.9506, 0.1022], ["Si", 0.2204, 0.3673, 0.2868], ["Si", 0.2377, 0.6797, 0.0768], ["Ti", 0.7797, 0.4884, 0.2609], ["Si", 0.969, 0.1805, 0.5715], ["Si", 0.3497, 0.5833, 0.392], ["Si", 0.3897, 0.1794, 0.2557], ["O", 0.3686, 0.8064, 0.9267], ["O", 0.6686, 0.9559, 0.1992], ["O", 0.541, 0.4527, 0.874], ["O", 0.4701, 0.8271, 0.7458], ["Si", 0.6158, 0.1311, 0.3612], ["O", 0.5407, 0.5273, 0.6734], ["O", 0.3019, 0.0989, 0.5931], ["Si", 0.0953, 0.2241, 0.9082], ["O", 0.8863, 0.4918, 0.9642], ["N", 0.7916, 0.2761, 0.902], ["O", 0.73, 0.4848, 0.113], ["O", 0.039, 0.6201, 0.3394], ["O", 0.2909, 0.8426, 0.2628], ["Si", 0.3264, 0.3049, 0.824], ["O", 0.8771, 0.1852, 0.6638], ["O", 0.7345, 0.1336, 0.3006], ["O", 0.4931, 0.0407, 0.6793], ["O", 0.8788, 0.4002, 0.7649], ["Ti", 0.7907, 0.2803, 0.7413], ["O", 0.3797, 0.1947, 0.7741], ["O", 0.0365, 0.9544, 0.3096], ["Si", 0.6885, 0.6521, 0.3809], ["O", 0.6975, 0.8759, 0.9902], ["O", 0.1756, 0.6503, 0.1904], ["O", 0.4062, 0.6217, 0.8108], ["O", 0.1328, 0.9551, 0.5869], ["O", 0.5931, 0.2796, 0.0037], ["O", 0.8514, 0.9893, 0.88], ["N", 0.2229, 0.3858, 0.1518]]}, "run_times": ["r²SCAN and HSE06 on the channel's crystal in our DFT code (8 atoms): 120 s on 16 vCPUs (Intel Xeon).", "melt, quench and vibrations of the glass with PET-MAD, 6 runs (116 atoms): 2,760 to 3,113 s each on 4 vCPUs (AMD EPYC).", "r²SCAN relaxation of the glass in our DFT code, 6 runs (116 atoms): 142 to 260 s each on 16 vCPUs (AMD EPYC).", "levels of the glass in our DFT code, once with HSE06 and twice with dielectric-dependent PBE0, 6 runs (116 atoms): 180 to 379 s each on 16 vCPUs (AMD EPYC, Intel Xeon).", "melt and quench of the insulator on the channel with PET-MAD, 10 runs (237 atoms): 1,111 to 1,862 s each on 16 vCPUs (AMD EPYC).", "r²SCAN relaxation of the stack in our DFT code, 10 runs (237 atoms): 158 to 699 s each on 16 vCPUs (AMD EPYC, Intel Xeon)."]}